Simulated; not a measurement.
{"series": "A free film of polar orthorhombic (Pca2₁) Hf0.5Zr0.5O2 with (101) faces, 8 layers of cations thick, at its crystal's own lattice, with n × (HF taken up) on each face of the cell", "what_changes": "the number n", "about": "These values are gathered from the members' own records, and the series may have further members that aren't given here. A pair of members is compared in the methods that have both. The methods disagree on it if two put it in opposite orders, each by more than any stated margin, and it's otherwise too close to tell if one is within that margin. Signs are counted likewise. A percentage is null where the mean size is within the margin. Agreement between methods doesn't show that they're right.", "quantities": [{"quantity": "the film's energy over the compound's usual crystal, against free HF at 0 K, in meV per cation", "methods_and_checks": ["Single points, in VASP unless another code is named, on r²SCAN+rVV10 structures that the learned potential PET-MAD searched, at 0 K with static nuclei. One-shot HSE06 is HSE06's energy and levels on r²SCAN+rVV10's orbitals, without self-consistency. It hasn't been checked against measurements. A search with twice the effort, from another seed, found a lower form, by over 0.02 J/m², in 3 of 34 films with an ending or moved ions that keep their phase. The largest gain was 0.09 J/m², or 8% of their mean surface energy. The records give the forms so found, but a film with no such start may have missed as much."], "members": [{"member": "n = 1", "note": "A film that we count as having left this phase is 0.11 J/m² lower in r²SCAN+rVV10. Its faces have over 11 μC/cm² of uncancelled charge. Any faces with which it leaves its phase are passed over, so its faces needn't be those that it has at other thicknesses. The bare film that its change counts from is only metastable, 0.21 J/m² over one that has left the phase, in r²SCAN+rVV10.", "r²SCAN+rVV10": 298.7, "r²SCAN": 250.5, "PBEsol": 240.7, "LDA": 260.8, "one-shot HSE06": 233.3, "HSE06": 231.7}, {"member": "n = 3", "note": "A film that we count as having left this phase is 0.34 J/m² lower in r²SCAN+rVV10. Its faces have over 11 μC/cm² of uncancelled charge. Any faces with which it leaves its phase are passed over, so its faces needn't be those that it has at other thicknesses. It lies on another cut of the crystal than the one that breaks the fewest bonds, on which it ended higher or left its phase. Its cut leaves part of a rumpled layer on each face, so each of its layers here joins parts of two. Like films may lie on either cut, and a difference between them can be mainly due to that. The bare film that its change counts from lies on another cut of the crystal, so that change includes rearranging the film from one cut to the other. The bare film that its change counts from is only metastable, 0.21 J/m² over one that has left the phase, in r²SCAN+rVV10.", "r²SCAN+rVV10": -138.9, "r²SCAN": -157.3, "PBEsol": -118.0, "LDA": -186.7, "one-shot HSE06": -116.9}], "agreement": {"margin": 3.0, "all methods": {"on_each_member's_sign": {"agree": 2, "disagree": 0}, "on_each_pair's_order": {"agree": 1, "disagree": 0}}, "r²SCAN against r²SCAN+rVV10": {"on_each_member's_sign": {"agree": 2, "disagree": 0}, "on_each_pair's_order": {"agree": 1, "disagree": 0}, "mean_difference": -33.3, "mean_absolute_difference_as_percent_of_the_mean_size": 15.2, "mean_absolute_difference_in_changes_between_members_as_percent_of_their_mean_size": 6.8}, "PBEsol against r²SCAN+rVV10": {"on_each_member's_sign": {"agree": 2, "disagree": 0}, "on_each_pair's_order": {"agree": 1, "disagree": 0}, "mean_difference": -18.5, "mean_absolute_difference_as_percent_of_the_mean_size": 18.0, "mean_absolute_difference_in_changes_between_members_as_percent_of_their_mean_size": 18.0}, "LDA against r²SCAN+rVV10": {"on_each_member's_sign": {"agree": 2, "disagree": 0}, "on_each_pair's_order": {"agree": 1, "disagree": 0}, "mean_difference": -42.8, "mean_absolute_difference_as_percent_of_the_mean_size": 19.6, "mean_absolute_difference_in_changes_between_members_as_percent_of_their_mean_size": 2.3}, "one-shot HSE06 against r²SCAN+rVV10": {"on_each_member's_sign": {"agree": 2, "disagree": 0}, "on_each_pair's_order": {"agree": 1, "disagree": 0}, "mean_difference": -21.7, "mean_absolute_difference_as_percent_of_the_mean_size": 20.0, "mean_absolute_difference_in_changes_between_members_as_percent_of_their_mean_size": 20.0}}}, {"quantity": "the film's gap, in eV", "methods_and_checks": ["Single points, in VASP unless another code is named, on r²SCAN+rVV10 structures that the learned potential PET-MAD searched, at 0 K with static nuclei. One-shot HSE06 is HSE06's energy and levels on r²SCAN+rVV10's orbitals, without self-consistency. The crystals' ionisation energies in HSE06, one-shot or self-consistent, against 9 from photoemission on oxides and GaN: 7% off on average (our mark is 10%), and 3 are too large in size; the changes between them are 71% off (mark 50%), and 24 of 27 go the right way. This missed our marks. A search with twice the effort, from another seed, found a lower form, by over 0.02 J/m², in 3 of 34 films with an ending or moved ions that keep their phase. The largest gain was 0.09 J/m², or 8% of their mean surface energy. The records give the forms so found, but a film with no such start may have missed as much. With hydrogen on the faces, the levels depend on which of several nearly tied arrangements is lowest. In 33 of our first 94 watered films with several forms, those within 0.1 eV of each other differed by over 0.5 eV in the vacuum's step, and by up to 1.9 eV, or 30% of an ionisation energy. One-shot gaps are wider than self-consistent ones by 10% in TiO2, 32% in CeO2, and within 5% of them in our other compounds that had both."], "members": [{"member": "n = 1", "note": "A film that we count as having left this phase is 0.11 J/m² lower in r²SCAN+rVV10. Its faces have over 11 μC/cm² of uncancelled charge. Any faces with which it leaves its phase are passed over, so its faces needn't be those that it has at other thicknesses. The bare film that its change counts from is only metastable, 0.21 J/m² over one that has left the phase, in r²SCAN+rVV10.", "r²SCAN+rVV10": 3.35, "one-shot HSE06": 4.61, "HSE06": 4.42}, {"member": "n = 3", "note": "A film that we count as having left this phase is 0.34 J/m² lower in r²SCAN+rVV10. Its faces have over 11 μC/cm² of uncancelled charge. Any faces with which it leaves its phase are passed over, so its faces needn't be those that it has at other thicknesses. It lies on another cut of the crystal than the one that breaks the fewest bonds, on which it ended higher or left its phase. Its cut leaves part of a rumpled layer on each face, so each of its layers here joins parts of two. Like films may lie on either cut, and a difference between them can be mainly due to that. The bare film that its change counts from lies on another cut of the crystal, so that change includes rearranging the film from one cut to the other. The bare film that its change counts from is only metastable, 0.21 J/m² over one that has left the phase, in r²SCAN+rVV10.", "r²SCAN+rVV10": 3.22, "one-shot HSE06": 4.49}], "agreement": {"margin": 0.05, "all methods": {"on_each_member's_sign": {"agree": 2, "disagree": 0}, "on_each_pair's_order": {"agree": 1, "disagree": 0}}, "one-shot HSE06 against r²SCAN+rVV10": {"on_each_member's_sign": {"agree": 2, "disagree": 0}, "on_each_pair's_order": {"agree": 1, "disagree": 0}, "mean_difference": 1.27, "mean_absolute_difference_as_percent_of_the_mean_size": 38.5, "mean_absolute_difference_in_changes_between_members_as_percent_of_their_mean_size": 7.7}}}, {"quantity": "the energy of the change from the bare film, against free HF at 0 K, in eV for each (HF taken up)", "methods_and_checks": ["Single points, in VASP unless another code is named, on r²SCAN+rVV10 structures that the learned potential PET-MAD searched, at 0 K with static nuclei. One-shot HSE06 is HSE06's energy and levels on r²SCAN+rVV10's orbitals, without self-consistency. It hasn't been checked against measurements. A search with twice the effort, from another seed, found a lower form, by over 0.02 J/m², in 3 of 34 films with an ending or moved ions that keep their phase. The largest gain was 0.09 J/m², or 8% of their mean surface energy. The records give the forms so found, but a film with no such start may have missed as much."], "members": [{"member": "n = 1", "note": "A film that we count as having left this phase is 0.11 J/m² lower in r²SCAN+rVV10. Its faces have over 11 μC/cm² of uncancelled charge. Any faces with which it leaves its phase are passed over, so its faces needn't be those that it has at other thicknesses. The bare film that its change counts from is only metastable, 0.21 J/m² over one that has left the phase, in r²SCAN+rVV10.", "r²SCAN+rVV10": -2.989, "r²SCAN": -2.914, "PBEsol": -2.724, "LDA": -2.983, "one-shot HSE06": -2.804, "HSE06": -2.803}, {"member": "n = 3", "note": "A film that we count as having left this phase is 0.34 J/m² lower in r²SCAN+rVV10. Its faces have over 11 μC/cm² of uncancelled charge. Any faces with which it leaves its phase are passed over, so its faces needn't be those that it has at other thicknesses. It lies on another cut of the crystal than the one that breaks the fewest bonds, on which it ended higher or left its phase. Its cut leaves part of a rumpled layer on each face, so each of its layers here joins parts of two. Like films may lie on either cut, and a difference between them can be mainly due to that. The bare film that its change counts from lies on another cut of the crystal, so that change includes rearranging the film from one cut to the other. The bare film that its change counts from is only metastable, 0.21 J/m² over one that has left the phase, in r²SCAN+rVV10.", "r²SCAN+rVV10": -2.164, "r²SCAN": -2.059, "PBEsol": -1.864, "LDA": -2.187, "one-shot HSE06": -1.869}], "agreement": {"margin": 0.03, "all methods": {"on_each_member's_sign": {"agree": 2, "disagree": 0}, "on_each_pair's_order": {"agree": 1, "disagree": 0}}, "r²SCAN against r²SCAN+rVV10": {"on_each_member's_sign": {"agree": 2, "disagree": 0}, "on_each_pair's_order": {"agree": 1, "disagree": 0}, "mean_difference": 0.09, "mean_absolute_difference_as_percent_of_the_mean_size": 3.5, "mean_absolute_difference_in_changes_between_members_as_percent_of_their_mean_size": 3.6}, "PBEsol against r²SCAN+rVV10": {"on_each_member's_sign": {"agree": 2, "disagree": 0}, "on_each_pair's_order": {"agree": 1, "disagree": 0}, "mean_difference": 0.282, "mean_absolute_difference_as_percent_of_the_mean_size": 11.0, "mean_absolute_difference_in_changes_between_members_as_percent_of_their_mean_size": 4.2}, "LDA against r²SCAN+rVV10": {"on_each_member's_sign": {"agree": 2, "disagree": 0}, "on_each_pair's_order": {"agree": 1, "disagree": 0}, "mean_difference": -0.0085, "mean_absolute_difference_as_percent_of_the_mean_size": 0.6, "mean_absolute_difference_in_changes_between_members_as_percent_of_their_mean_size": 3.5}, "one-shot HSE06 against r²SCAN+rVV10": {"on_each_member's_sign": {"agree": 2, "disagree": 0}, "on_each_pair's_order": {"agree": 1, "disagree": 0}, "mean_difference": 0.24, "mean_absolute_difference_as_percent_of_the_mean_size": 9.3, "mean_absolute_difference_in_changes_between_members_as_percent_of_their_mean_size": 13.3}}}, {"quantity": "the vacuum's level beside the polarisation's negative face, over that beside its positive one, in eV", "methods_and_checks": ["Single points, in VASP unless another code is named, on r²SCAN+rVV10 structures that the learned potential PET-MAD searched, at 0 K with static nuclei. One-shot HSE06 is HSE06's energy and levels on r²SCAN+rVV10's orbitals, without self-consistency. It hasn't been checked against measurements. A search with twice the effort, from another seed, found a lower form, by over 0.02 J/m², in 3 of 34 films with an ending or moved ions that keep their phase. The largest gain was 0.09 J/m², or 8% of their mean surface energy. The records give the forms so found, but a film with no such start may have missed as much. With hydrogen on the faces, the levels depend on which of several nearly tied arrangements is lowest. In 33 of our first 94 watered films with several forms, those within 0.1 eV of each other differed by over 0.5 eV in the vacuum's step, and by up to 1.9 eV, or 30% of an ionisation energy."], "members": [{"member": "n = 1", "note": "A film that we count as having left this phase is 0.11 J/m² lower in r²SCAN+rVV10. Its faces have over 11 μC/cm² of uncancelled charge. Any faces with which it leaves its phase are passed over, so its faces needn't be those that it has at other thicknesses. The bare film that its change counts from is only metastable, 0.21 J/m² over one that has left the phase, in r²SCAN+rVV10.", "r²SCAN+rVV10": 2.21, "r²SCAN": 2.22, "PBEsol": 2.02, "LDA": 2.01}, {"member": "n = 3", "note": "A film that we count as having left this phase is 0.34 J/m² lower in r²SCAN+rVV10. Its faces have over 11 μC/cm² of uncancelled charge. Any faces with which it leaves its phase are passed over, so its faces needn't be those that it has at other thicknesses. It lies on another cut of the crystal than the one that breaks the fewest bonds, on which it ended higher or left its phase. Its cut leaves part of a rumpled layer on each face, so each of its layers here joins parts of two. Like films may lie on either cut, and a difference between them can be mainly due to that. The bare film that its change counts from lies on another cut of the crystal, so that change includes rearranging the film from one cut to the other. The bare film that its change counts from is only metastable, 0.21 J/m² over one that has left the phase, in r²SCAN+rVV10.", "r²SCAN+rVV10": 2.42, "r²SCAN": 2.42, "PBEsol": 2.21, "LDA": 2.21}], "agreement": {"margin": 0.05, "all methods": {"on_each_member's_sign": {"agree": 2, "disagree": 0}, "on_each_pair's_order": {"agree": 1, "disagree": 0}}, "r²SCAN against r²SCAN+rVV10": {"on_each_member's_sign": {"agree": 2, "disagree": 0}, "on_each_pair's_order": {"agree": 1, "disagree": 0}, "mean_difference": 0.005, "mean_absolute_difference_as_percent_of_the_mean_size": 0.2, "mean_absolute_difference_in_changes_between_members_as_percent_of_their_mean_size": 4.8}, "PBEsol against r²SCAN+rVV10": {"on_each_member's_sign": {"agree": 2, "disagree": 0}, "on_each_pair's_order": {"agree": 1, "disagree": 0}, "mean_difference": -0.2, "mean_absolute_difference_as_percent_of_the_mean_size": 8.6, "mean_absolute_difference_in_changes_between_members_as_percent_of_their_mean_size": 9.5}, "LDA against r²SCAN+rVV10": {"on_each_member's_sign": {"agree": 2, "disagree": 0}, "on_each_pair's_order": {"agree": 1, "disagree": 0}, "mean_difference": -0.205, "mean_absolute_difference_as_percent_of_the_mean_size": 8.9, "mean_absolute_difference_in_changes_between_members_as_percent_of_their_mean_size": 4.8}}}, {"quantity": "the polar shift in the film's middle, as a percentage of the crystal's", "methods_and_checks": ["Single points, in VASP unless another code is named, on r²SCAN+rVV10 structures that the learned potential PET-MAD searched, at 0 K with static nuclei. One-shot HSE06 is HSE06's energy and levels on r²SCAN+rVV10's orbitals, without self-consistency. It hasn't been checked against measurements. A search with twice the effort, from another seed, found a lower form, by over 0.02 J/m², in 3 of 34 films with an ending or moved ions that keep their phase. The largest gain was 0.09 J/m², or 8% of their mean surface energy. The records give the forms so found, but a film with no such start may have missed as much. With hydrogen on the faces, the levels depend on which of several nearly tied arrangements is lowest. In 33 of our first 94 watered films with several forms, those within 0.1 eV of each other differed by over 0.5 eV in the vacuum's step, and by up to 1.9 eV, or 30% of an ionisation energy."], "members": [{"member": "n = 1", "note": "A film that we count as having left this phase is 0.11 J/m² lower in r²SCAN+rVV10. Its faces have over 11 μC/cm² of uncancelled charge. Any faces with which it leaves its phase are passed over, so its faces needn't be those that it has at other thicknesses. The bare film that its change counts from is only metastable, 0.21 J/m² over one that has left the phase, in r²SCAN+rVV10.", "r²SCAN+rVV10": 49.0}, {"member": "n = 3", "note": "A film that we count as having left this phase is 0.34 J/m² lower in r²SCAN+rVV10. Its faces have over 11 μC/cm² of uncancelled charge. Any faces with which it leaves its phase are passed over, so its faces needn't be those that it has at other thicknesses. It lies on another cut of the crystal than the one that breaks the fewest bonds, on which it ended higher or left its phase. Its cut leaves part of a rumpled layer on each face, so each of its layers here joins parts of two. Like films may lie on either cut, and a difference between them can be mainly due to that. The bare film that its change counts from lies on another cut of the crystal, so that change includes rearranging the film from one cut to the other. The bare film that its change counts from is only metastable, 0.21 J/m² over one that has left the phase, in r²SCAN+rVV10.", "r²SCAN+rVV10": 62.0}]}]}